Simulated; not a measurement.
{"subject": "A step of wet etching: the Si–N bond of Si(CH₃)₂(NH₂)–NHSiH₃, attacked in water by HF₂⁻ with NH₄⁺, with 3 further water molecules", "context": "The cluster is a free molecule that stands for one site of SiCN, with no lattice to hold it. The etchant is met in buffered HF. Clusters and etchants are crossed systematically, so this needn't be a workable etch, and one step's rate isn't a film's etch rate.", "cluster_smiles": "C[Si:1](C)(N)[NH:2][SiH3]", "etchant_smiles": "[F-:3].F.[NH4+]", "numbered_atoms": "1 is the centre, 2 leaves it, and 3 or an atom like it attacks. Protons on N, O, S and halogens are free to move, so the names are of the starting forms.", "total_charge": 0, "method": {"search": "A learned potential (OrbMol-v2), with a correction for the solvent that we fitted to DFT, searched at random for the complexes, intermediates and saddles, with protons passing directly or by way of the other molecules. It kept only paths on which the named etchant breaks the named bond, though a water may bind the centre too, and which leave the cluster's other bonds whole. So an attack by another of the molecules, on another bond or on a capping group may be faster. Most of that search ran on a quicker network that we taught to copy the potential, which then refined the lowest. All structures are closed shells, so no path by way of radicals, or of the solid's own electrons and holes, was searched.", "structures_and_vibrations": "B3LYP-D4 in PySCF, in a C-PCM continuum of water with SMD's radii (but at least 2 Å for metals), then converged the lowest candidates, followed each saddle downhill to both its ends by relaxations in short steps, and gave the vibrations, by differences of its forces. Its basis is def2-SVP on H to F, and def2-TZVP on heavier atoms without the main groups' f functions, with diffuse functions on N, chalcogens and halogens. Every structure, vibration and energy here is from DFT or beyond. ", "energies": "Final energies are single points by PySCF, in the def2-TZVPD basis with density fitting, in SMD's continuum of water at 25 °C, with SMD18's radii for Br and I and at least 2 Å for each metal. Elements past Kr have def2's scalar-relativistic core potentials, and there is no other relativity, no spin–orbit coupling and no counterpoise correction. The second continuum is C-PCM, with 1.2 times the van der Waals radii (1.32 Å for H, and at least 2.4 Å for metals) and no surface tensions. The values in a vacuum are on the same structures. There most ions with two or more negative charges don't bind their last electrons, which only the basis holds in. CCSD(T) is a composite estimate of its basis limit in a vacuum, with ωB97M-V's solvation energy added: Hartree–Fock in quadruple zeta, MP2's correlation extrapolated from triple and quadruple zeta (both by PySCF), and Psi4's DLPNO-CCSD(T) less its local MP2 in triple zeta, with its normal cut-offs, but for a tight one on pairs and looser ones on triples. The bases are jun-cc-pV(n+d)Z for H, B to F and Al to Cl, cc-pwCVnZ for the d block, and aug-cc-pwCVnZ less its highest diffuse shell for the heavier p block, with core potentials from Cu on. The d block's outer cores and the heavier p block's d shells are correlated, and other cores are frozen. On 14 small reactions of ours, the local approximation was 0.014 eV (0.6% of their mean size) from canonical CCSD(T) on average, and at most 0.04 eV (3%), and bound every complex a little too weakly.", "charges_and_bond_orders": "Charges, Wiberg's bond orders (both in intrinsic atomic orbitals) and frontier levels are ωB97M-V's in SMD. Atoms are numbered by their lines in that point's own structure, and angles are in degrees.", "free_energies": "A free energy adds to each method's energy the zero-point and thermal terms of a rigid rotor and harmonic oscillator, with Grimme's free-rotor entropy for soft modes, at 1 mol/L. Each state is the lowest arrangement that was found for it, with no symmetry number or entropy of conformers, so values are for one bond. Changes of conformer and of hydrogen bonds, the moves of protons away from an intermediate's centre or within the reactants' and products' complexes, and a metal's uptake of water are all taken to be fast.", "barriers_and_rates": "The barrier is the largest rise in free energy along the path, from the separate reactants, their complex, or any intermediate that is reached before that rise's top. B3LYP-D4, with estimated thermal terms, judges which minima off the path are so reached. But where such a minimum seemed deep enough to raise the barrier, and its way in lay within about 30 kJ/mol of that top, ωB97M-V at 25 °C settles it for all methods. Every method's barrier is along the path that is lowest by ωB97M-V, which needn't be its own lowest. Rates are Eyring's, with no tunnelling or recrossing. The continuum is that of pure water at 25 °C at every temperature, which is a rough stand-in for a hot or concentrated bath, and its own entropy is counted in the energy. Bringing molecules together costs a gas's entropy here, so a barrier from the separate reactants probably grows too fast with temperature, by roughly 15 kJ/mol in 100 K, and these rates give no reliable activation energy."}, "known_errors": "These calculations missed their check against measurements, in every method. On 31 measured rates of molecules in water, ωB97M-V's barriers are 13 kJ/mol (17%) off on average, which is over a hundredfold in rate. It orders 49 of 53 clearly different pairs of molecules' rates rightly, but its differences are about as far off as the measured ones are large. Against 19 etch rates of Si, Ge and their compounds, each taken as one site's barrier, it's 27 kJ/mol (30%) off, and orders only 16 of 21 clear pairs rightly, so it doesn't predict selectivities. Its 22 activation energies are 30 kJ/mol (51%) too low on average. No molecule tested an oxidation, fluoride's attack on Si, or any bond of Si or Ge but Si–O, and nothing tested HfO₂, ZrO₂, a low-k film or any III–V compound but AlN. For Si–N bonds, ωB97M-V's barriers are 38 kJ/mol (40%) too low on average against six etch rates of silicon nitride, and they wrongly make it faster than silica in dilute HF. In our own tests, three new searches in place of the one, with an earlier and less thorough way of following them up, moved 102 barriers by 4 kJ/mol (6%) on average, 13 of them by over 10, and by at most 26. Converging and vibrating the structures again in a triple-zeta basis on every atom moved 21 smaller cases' barriers by 1.2 kJ/mol (1.4%) on average, and by at most 4. The forces leave out the grid's response. Adding it, on a finer grid, moved 34 structures' free energies by 0.3 kJ/mol on average (0.4% of a typical barrier), and by at most 3.", "separate_reactants": {"about": "The zero of every level is the cluster alone at 1 mol/L, and the etchant together with its waters at 1 mol/L, each in the continuum. That leaves out the coming together of HF₂⁻ and NH₄⁺ from a dilute bath, whose free energy is +11 kJ/mol by ωB97M-V at 1 mol/L, from three waters round each.", "cluster": {"centre": "Si2", "centre's_charge": 1.62, "centre's_neighbours": [{"atoms": "Si2–N5", "group": "NH(Si), which leaves", "length_ang": 1.748, "bond_order": 0.73, "charge": -1.2, "hydrogen_bonds_accepted": 0}, {"atoms": "Si2–C1", "group": "CH₃", "length_ang": 1.865, "bond_order": 0.81, "charge": -0.91, "angle_from_the_leaving_atom": 110}, {"atoms": "Si2–C3", "group": "CH₃", "length_ang": 1.864, "bond_order": 0.81, "charge": -0.91, "angle_from_the_leaving_atom": 109}, {"atoms": "Si2–N4", "group": "NH₂", "length_ang": 1.728, "bond_order": 0.83, "charge": -1.04, "hydrogen_bonds_accepted": 0, "angle_from_the_leaving_atom": 109}], "highest_filled_eV": -9.219, "lowest_empty_eV": 0.959, "imaginary_modes_counted_as_real_per_cm": ["16i"]}, "etchant_with_its_waters": {"molecules": "HF₂⁻ + NH₄⁺ + 3 H₂O", "highest_filled_eV": -11.541}}, "mechanism": "associative: the centre takes a new group, and the bond breaks afterwards", "lowest_path_found": [{"point": "the reactants' complex", "molecules": "Si₂C₂H₁₃N₂⁺ + 2 F⁻ + NH₄⁺ + 3 H₂O", "free_energy_at_25_C_kJ_per_mol": {"ωB97M-V": 6.4, "PBE0-D3(BJ)": -0.1, "r²SCAN-D4": -1.0, "LC-ωPBE-D3(BJ)": 0.0, "ωB97M-V in C-PCM": 23.6}, "energy_without_thermal_terms_by_ωB97M-V_kJ_per_mol": -68.5, "centre": "Si2", "centre's_charge": 1.61, "centre's_neighbours": [{"atoms": "Si2–N5", "group": "NH(Si), which leaves", "length_ang": 1.714, "bond_order": 0.85, "charge": -1.18, "hydrogen_bonds_accepted": 0}, {"atoms": "Si2–C1", "group": "CH₃", "length_ang": 1.852, "bond_order": 0.85, "charge": -0.91, "angle_from_the_leaving_atom": 113}, {"atoms": "Si2–C3", "group": "CH₃", "length_ang": 1.848, "bond_order": 0.88, "charge": -0.9, "angle_from_the_leaving_atom": 113}, {"atoms": "Si2–N4", "group": "NH₃", "length_ang": 1.839, "bond_order": 0.59, "charge": -0.81, "hydrogen_bonds_accepted": 0, "angle_from_the_leaving_atom": 106}]}, {"point": "saddle 1", "what": "Between the two ends of its descents, Si2–F8 forms.", "unstable_mode_per_cm": "61i", "that_mode_mostly_changes": ["Si2–F8"], "free_energy_at_25_C_kJ_per_mol": {"ωB97M-V": 28.0, "PBE0-D3(BJ)": 29.4, "r²SCAN-D4": 23.7, "LC-ωPBE-D3(BJ)": 25.4, "ωB97M-V in C-PCM": 41.4}, "energy_without_thermal_terms_by_ωB97M-V_kJ_per_mol": -40.4, "centre": "Si2", "centre's_charge": 1.6, "centre's_neighbours": [{"atoms": "Si2–N5", "group": "NH(Si), which leaves", "length_ang": 1.713, "bond_order": 0.84, "charge": -1.19, "hydrogen_bonds_accepted": 0}, {"atoms": "Si2–C1", "group": "CH₃", "length_ang": 1.855, "bond_order": 0.87, "charge": -0.89, "angle_from_the_leaving_atom": 117}, {"atoms": "Si2–C3", "group": "CH₃", "length_ang": 1.86, "bond_order": 0.84, "charge": -0.9, "angle_from_the_leaving_atom": 119}, {"atoms": "Si2–N4", "group": "NH₃", "length_ang": 1.901, "bond_order": 0.53, "charge": -0.77, "hydrogen_bonds_accepted": 0, "angle_from_the_leaving_atom": 98}, {"atoms": "Si2–F8", "group": "F", "length_ang": 2.563, "bond_order": 0.1, "charge": -0.68, "hydrogen_bonds_accepted": 2, "angle_from_the_leaving_atom": 80}]}, {"point": "intermediate 1", "what": "an adduct", "molecules": "Si₂C₂H₁₃N₂F + F⁻ + NH₄⁺ + 3 H₂O", "free_energy_at_25_C_kJ_per_mol": {"ωB97M-V": -17.8, "PBE0-D3(BJ)": -12.9, "r²SCAN-D4": -19.7, "LC-ωPBE-D3(BJ)": -15.2, "ωB97M-V in C-PCM": -7.9}, "energy_without_thermal_terms_by_ωB97M-V_kJ_per_mol": -91.4, "centre": "Si2", "centre's_charge": 1.63, "centre's_neighbours": [{"atoms": "Si2–N5", "group": "NH(Si), which leaves", "length_ang": 1.761, "bond_order": 0.75, "charge": -1.16, "hydrogen_bonds_accepted": 1}, {"atoms": "Si2–C1", "group": "CH₃", "length_ang": 1.883, "bond_order": 0.8, "charge": -0.9, "angle_from_the_leaving_atom": 120}, {"atoms": "Si2–C3", "group": "CH₃", "length_ang": 1.882, "bond_order": 0.8, "charge": -0.9, "angle_from_the_leaving_atom": 120}, {"atoms": "Si2–N4", "group": "NH₃", "length_ang": 2.101, "bond_order": 0.36, "charge": -0.78, "hydrogen_bonds_accepted": 0, "angle_from_the_leaving_atom": 87}, {"atoms": "Si2–F8", "group": "F", "length_ang": 1.756, "bond_order": 0.45, "charge": -0.65, "hydrogen_bonds_accepted": 0, "angle_from_the_leaving_atom": 89}], "imaginary_modes_counted_as_real_per_cm": ["9i"]}, {"point": "saddle 2", "what": "Between the two ends of its descents, H29 moves from N9 to N5.", "unstable_mode_per_cm": "1026i", "that_mode_mostly_changes": ["N9–H29", "N5–H29"], "free_energy_at_25_C_kJ_per_mol": {"ωB97M-V": 7.0, "PBE0-D3(BJ)": 5.7, "r²SCAN-D4": -2.1, "LC-ωPBE-D3(BJ)": 3.0, "ωB97M-V in C-PCM": 25.3}, "energy_without_thermal_terms_by_ωB97M-V_kJ_per_mol": -52.2, "note": "By ωB97M-V, with the thermal terms, it lies under a neighbouring minimum, and so is no barrier from that side.", "centre": "Si2", "centre's_charge": 1.62, "centre's_neighbours": [{"atoms": "Si2–N5", "group": "NH₂(Si), which leaves", "length_ang": 1.825, "bond_order": 0.64, "charge": -1.03, "hydrogen_bonds_accepted": 0}, {"atoms": "Si2–C1", "group": "CH₃", "length_ang": 1.875, "bond_order": 0.83, "charge": -0.89, "angle_from_the_leaving_atom": 117}, {"atoms": "Si2–C3", "group": "CH₃", "length_ang": 1.875, "bond_order": 0.83, "charge": -0.89, "angle_from_the_leaving_atom": 119}, {"atoms": "Si2–N4", "group": "NH₃", "length_ang": 2.051, "bond_order": 0.4, "charge": -0.78, "hydrogen_bonds_accepted": 0, "angle_from_the_leaving_atom": 87}, {"atoms": "Si2–F8", "group": "F", "length_ang": 1.751, "bond_order": 0.45, "charge": -0.65, "hydrogen_bonds_accepted": 0, "angle_from_the_leaving_atom": 86}], "other_changing_bonds": [{"atoms": "N5–H29", "length_ang": 1.26, "bond_order": 0.46}, {"atoms": "N9–H29", "length_ang": 1.353, "bond_order": 0.39}]}, {"point": "intermediate 2", "what": "an adduct", "molecules": "Si₂C₂H₁₄N₂F⁺ + F⁻ + NH₃ + 3 H₂O", "free_energy_at_25_C_kJ_per_mol": {"ωB97M-V": 13.0, "PBE0-D3(BJ)": 16.8, "r²SCAN-D4": 11.8, "LC-ωPBE-D3(BJ)": 13.0, "ωB97M-V in C-PCM": 29.9}, "energy_without_thermal_terms_by_ωB97M-V_kJ_per_mol": -59.8, "centre": "Si2", "centre's_charge": 1.64, "centre's_neighbours": [{"atoms": "Si2–N5", "group": "NH₂(Si), which leaves", "length_ang": 1.869, "bond_order": 0.59, "charge": -0.95, "hydrogen_bonds_accepted": 0}, {"atoms": "Si2–C1", "group": "CH₃", "length_ang": 1.866, "bond_order": 0.85, "charge": -0.89, "angle_from_the_leaving_atom": 116}, {"atoms": "Si2–C3", "group": "CH₃", "length_ang": 1.867, "bond_order": 0.85, "charge": -0.89, "angle_from_the_leaving_atom": 118}, {"atoms": "Si2–N4", "group": "NH₃", "length_ang": 2.063, "bond_order": 0.4, "charge": -0.78, "hydrogen_bonds_accepted": 0, "angle_from_the_leaving_atom": 83}, {"atoms": "Si2–F8", "group": "F", "length_ang": 1.736, "bond_order": 0.47, "charge": -0.64, "hydrogen_bonds_accepted": 0, "angle_from_the_leaving_atom": 88}]}, {"point": "saddle 3", "what": "Between the two ends of its descents, Si2–N5 breaks.", "unstable_mode_per_cm": "46i", "that_mode_mostly_changes": ["Si2–N5"], "free_energy_at_25_C_kJ_per_mol": {"ωB97M-V": 15.3, "PBE0-D3(BJ)": 20.0, "r²SCAN-D4": 14.9, "LC-ωPBE-D3(BJ)": 20.8, "ωB97M-V in C-PCM": 27.8}, "energy_without_thermal_terms_by_ωB97M-V_kJ_per_mol": -49.7, "centre": "Si2", "centre's_charge": 1.69, "centre's_neighbours": [{"atoms": "Si2–N5", "group": "NH₂(Si), which leaves", "length_ang": 2.573, "bond_order": 0.16, "charge": -1.0, "hydrogen_bonds_accepted": 0}, {"atoms": "Si2–C1", "group": "CH₃", "length_ang": 1.854, "bond_order": 0.86, "charge": -0.9, "angle_from_the_leaving_atom": 83}, {"atoms": "Si2–C3", "group": "CH₃", "length_ang": 1.853, "bond_order": 0.87, "charge": -0.9, "angle_from_the_leaving_atom": 82}, {"atoms": "Si2–N4", "group": "NH₃", "length_ang": 1.834, "bond_order": 0.62, "charge": -0.8, "hydrogen_bonds_accepted": 0, "angle_from_the_leaving_atom": 78}, {"atoms": "Si2–F8", "group": "F", "length_ang": 1.669, "bond_order": 0.56, "charge": -0.62, "hydrogen_bonds_accepted": 0, "angle_from_the_leaving_atom": 172}]}, {"point": "the products' complex", "molecules": "SiC₂H₈NF + SiH₅N + F⁻ + NH₄⁺ + 3 H₂O", "free_energy_at_25_C_kJ_per_mol": {"ωB97M-V": -13.6, "PBE0-D3(BJ)": -14.3, "r²SCAN-D4": -18.7, "LC-ωPBE-D3(BJ)": -9.2, "ωB97M-V in C-PCM": -10.6}, "energy_without_thermal_terms_by_ωB97M-V_kJ_per_mol": -77.0, "centre": "Si2", "centre's_charge": 1.72, "centre's_neighbours": [{"atoms": "Si2–N5", "group": "NH₂(Si), which leaves", "length_ang": 5.336, "bond_order": 0, "charge": -1.01, "hydrogen_bonds_accepted": 1}, {"atoms": "Si2–C1", "group": "CH₃", "length_ang": 1.85, "bond_order": 0.83, "charge": -0.93}, {"atoms": "Si2–C3", "group": "CH₃", "length_ang": 1.851, "bond_order": 0.83, "charge": -0.93}, {"atoms": "Si2–N4", "group": "NH₂", "length_ang": 1.718, "bond_order": 0.84, "charge": -1.02, "hydrogen_bonds_accepted": 1}, {"atoms": "Si2–F7", "group": "F", "length_ang": 1.65, "bond_order": 0.59, "charge": -0.6, "hydrogen_bonds_accepted": 0}]}], "net_reaction": {"about": "That bond's reaction with the neutral reagent, between separate molecules in the continuum with no explicit water, each at 1 mol/L but for water, which is pure. Against eight measured equilibria, ωB97M-V's net reactions are 28 kJ/mol (109%) too favourable for the four in which HF replaces a borate's OH, and 6 (47%) off on average for the rest. Against the NBS tables (Wagman et al., J. Phys. Chem. Ref. Data 11, Suppl. 2, 1982), ωB97M-V in SMD hydrates a lone HF 14 kJ/mol (43%) too weakly, and a water 4 kJ/mol (16%) too strongly, which by itself makes the side with HF too high.", "smiles": "C[Si](C)(N)N[SiH3] + F >> C[Si](C)(N)F + N[SiH3]", "free_energy_at_25_C_kJ_per_mol": {"ωB97M-V": -88.2, "PBE0-D3(BJ)": -82.3, "r²SCAN-D4": -91.3, "LC-ωPBE-D3(BJ)": -82.8, "CCSD(T)": -85.4, "ωB97M-V in C-PCM": -88.5}, "energy_without_thermal_terms_by_ωB97M-V_kJ_per_mol": -84.2}, "starts_in_the_search": 11165, "series": ["Si–NHSiH₃, with NH₂ or CH₃ on the centre, in which what changes is the number of CH₃ groups on the centre", "Si(CH₃)₂(NH₂)–NHSiH₃ with each etchant"], "structures_ang": {"the separate cluster": ["C 0.897 -0.432 -1.919", "Si -0.226 0.006 -0.495", "C -1.504 1.267 -0.995", "N -1.025 -1.435 0.025", "N 0.718 0.642 0.831", "Si 0.964 -0.075 2.375", "H 0.323 -0.764 -2.800", "H 1.501 0.442 -2.215", "H 1.592 -1.239 -1.634", "H -2.058 0.946 -1.892", "H -2.231 1.432 -0.182", "H -1.025 2.236 -1.218", "H -0.502 -2.303 0.130", "H -1.777 -1.390 0.711", "H 1.195 1.532 0.678", "H 1.566 -1.434 2.292", "H 1.887 0.795 3.150", "H -0.295 -0.225 3.157"], "the reactants' complex": ["C -2.219 -2.374 -0.111", "Si -1.204 -1.077 0.734", "C -1.694 -0.740 2.484", "N -1.583 0.456 -0.207", "N 0.482 -1.325 0.556", "Si 1.773 -1.390 1.702", "F 0.248 2.458 0.013", "F -1.186 0.178 -2.833", "N 2.277 1.231 -1.174", "O 1.044 -0.979 -2.406", "O -0.513 2.752 -2.603", "O 0.886 2.269 2.554", "H -1.885 -2.514 -1.152", "H -3.285 -2.096 -0.124", "H -2.119 -3.338 0.414", "H -1.511 -1.622 3.119", "H -1.138 0.112 2.904", "H -2.771 -0.507 2.526", "H -0.920 1.243 0.003", "H -2.534 0.801 -0.033", "H 0.776 -1.456 -0.421", "H 1.209 -1.323 3.068", "H 2.735 -0.267 1.526", "H 2.550 -2.649 1.553", "H -1.500 0.306 -1.253", "H 1.894 0.387 -1.665", "H 2.688 1.867 -1.863", "H 1.494 1.725 -0.660", "H 3.007 0.946 -0.513", "H 0.162 -0.559 -2.652", "H 1.411 -1.340 -3.225", "H -0.767 1.810 -2.764", "H -0.254 2.760 -1.657", "H 0.661 2.345 1.591", "H 1.785 1.911 2.569"], "saddle 1": ["C 1.548 1.015 2.173", "Si 0.485 -0.099 1.137", "C -1.316 -0.251 1.575", "N 1.057 -1.772 1.834", "N 0.968 -0.328 -0.490", "Si 1.590 0.803 -1.628", "F 0.007 -2.684 -1.757", "F -0.272 2.133 0.128", "N -2.191 1.399 -1.434", "O 0.943 4.406 0.039", "O -2.105 -1.314 -2.177", "O -0.379 -3.818 0.485", "H 1.415 2.073 1.918", "H 1.293 0.875 3.237", "H 2.610 0.749 2.043", "H -1.426 -0.618 2.608", "H -1.839 0.710 1.489", "H -1.806 -0.976 0.905", "H 0.902 -1.849 2.846", "H 0.556 -2.579 1.391", "H 1.829 4.212 -0.298", "H 2.477 0.055 -2.564", "H 2.410 1.841 -0.961", "H 0.578 1.472 -2.489", "H 2.060 -1.924 1.679", "H -2.192 1.971 -2.283", "H -3.088 1.530 -0.955", "H -1.389 1.709 -0.789", "H -2.096 0.390 -1.702", "H 0.691 -1.231 -0.915", "H 0.487 3.517 0.068", "H -1.270 -1.861 -2.044", "H -2.352 -1.441 -3.105", "H -0.231 -3.430 -0.434", "H 0.046 -4.688 0.472"], "intermediate 1": ["C 2.522 0.170 2.291", "Si 1.415 0.519 0.808", "C 0.085 1.841 0.954", "N 0.043 -0.833 1.646", "N 1.459 -0.531 -0.605", "Si 2.704 -0.482 -1.805", "F -2.189 -1.543 -0.104", "F 2.576 1.579 0.025", "N -1.173 0.063 -1.952", "O -2.817 2.307 -1.222", "O -3.655 0.476 0.662", "O -0.256 -3.252 -0.679", "H 2.908 -0.862 2.239", "H 3.385 0.850 2.336", "H 1.964 0.259 3.238", "H 0.043 2.201 1.997", "H 0.292 2.708 0.309", "H -0.916 1.458 0.707", "H -0.310 -0.469 2.535", "H -0.780 -1.025 1.053", "H 0.996 -1.442 -0.541", "H 2.601 0.700 -2.699", "H 2.525 -1.694 -2.653", "H 4.090 -0.524 -1.267", "H 0.469 -1.739 1.858", "H -0.178 0.094 -1.656", "H -1.631 0.988 -1.827", "H -1.650 -0.628 -1.312", "H -1.238 -0.235 -2.929", "H -3.145 1.730 -0.486", "H -2.322 3.014 -0.781", "H -3.110 -0.323 0.421", "H -3.376 0.710 1.560", "H -0.299 -3.423 -1.631", "H -1.029 -2.662 -0.490"], "saddle 2": ["C -0.316 0.364 2.786", "Si 0.911 0.223 1.376", "C 2.580 1.078 1.384", "N 0.108 1.935 0.584", "N 0.351 -0.634 -0.135", "Si 1.466 -1.811 -0.867", "F -0.954 0.650 -2.328", "F 1.547 -1.327 1.888", "N -1.781 -1.974 0.560", "O 1.172 2.164 -2.308", "O -1.958 -1.676 -2.984", "O -2.681 1.485 -0.567", "H -0.187 1.329 3.304", "H -0.207 -0.443 3.524", "H -1.349 0.345 2.402", "H 2.511 2.058 1.883", "H 3.355 0.482 1.886", "H 2.910 1.267 0.349", "H -0.899 1.859 0.381", "H 0.563 2.209 -0.298", "H -0.044 -0.034 -0.881", "H 2.877 -1.414 -0.681", "H 1.220 -3.153 -0.297", "H 1.159 -1.840 -2.317", "H 0.223 2.716 1.235", "H -2.524 -1.335 0.856", "H -1.603 -2.622 1.331", "H -2.134 -2.514 -0.234", "H -0.670 -1.286 0.211", "H 1.930 1.561 -2.297", "H 0.377 1.571 -2.392", "H -1.207 -2.273 -3.113", "H -1.547 -0.801 -2.752", "H -2.075 1.139 -1.278", "H -3.123 0.701 -0.213"], "intermediate 2": ["C -0.021 2.710 1.124", "Si 0.307 0.874 1.167", "C -0.216 -0.286 2.534", "N -1.495 0.560 0.213", "N 1.007 0.127 -0.396", "Si 2.790 0.155 -0.676", "F -0.479 1.244 -2.346", "F 1.938 1.013 1.746", "N -1.918 -3.163 1.113", "O -0.027 -2.474 -0.703", "O -1.136 -1.250 -2.994", "O 1.272 3.156 -2.621", "H 0.114 3.086 0.095", "H -1.055 2.945 1.422", "H 0.670 3.260 1.778", "H 0.306 -0.041 3.471", "H -1.301 -0.276 2.716", "H 0.066 -1.316 2.258", "H -1.723 -0.432 0.098", "H -2.266 0.978 0.739", "H 0.680 -0.872 -0.458", "H 3.284 1.539 -0.591", "H 2.962 -0.354 -2.057", "H 3.446 -0.761 0.274", "H -1.488 0.972 -0.732", "H -0.722 -2.761 -0.020", "H -2.541 -2.373 1.298", "H -1.507 -3.424 2.013", "H -2.512 -3.944 0.823", "H 0.518 0.577 -1.219", "H 0.584 -3.220 -0.797", "H -0.907 -0.306 -2.808", "H -0.765 -1.737 -2.228", "H 1.549 3.353 -1.714", "H 0.587 2.440 -2.522"], "saddle 3": ["C 0.156 -2.807 -1.280", "Si -0.735 -1.762 -0.035", "C -0.338 -1.715 1.775", "N -1.364 -0.188 -0.734", "N 1.400 -0.331 -0.160", "Si 2.956 -1.109 0.021", "F -1.532 1.804 1.004", "F -2.240 -2.484 -0.009", "N -0.137 3.337 -1.146", "O -3.227 0.471 2.494", "O 0.865 1.756 2.012", "O 0.318 1.126 -2.643", "H 0.526 -2.202 -2.121", "H -0.518 -3.583 -1.675", "H 1.020 -3.310 -0.819", "H -1.054 -2.339 2.331", "H -0.400 -0.687 2.161", "H 0.678 -2.086 1.970", "H -2.318 -0.314 -1.092", "H -1.419 0.600 -0.020", "H 1.228 0.380 0.566", "H 2.882 -2.112 1.109", "H 3.288 -1.778 -1.257", "H 4.041 -0.148 0.355", "H 1.284 2.596 1.773", "H 1.317 0.141 -1.066", "H -0.693 4.094 -1.550", "H -0.669 2.952 -0.355", "H 0.708 3.767 -0.763", "H -2.738 -0.311 2.787", "H -2.573 0.983 1.948", "H -0.063 1.821 1.654", "H -0.794 0.188 -1.523", "H 0.163 2.011 -2.170", "H -0.019 1.241 -3.544"], "the products' complex": ["C -2.943 2.342 -2.198", "Si -2.516 0.576 -1.850", "C -1.477 -0.268 -3.129", "N -1.727 0.463 -0.327", "N 0.181 -0.378 2.655", "Si 0.524 -1.265 4.107", "F -3.949 -0.240 -1.822", "F 1.965 -1.272 -1.272", "N 1.108 1.183 -0.760", "O 2.444 1.105 1.797", "O 3.763 -1.044 0.579", "O -0.066 -2.097 0.131", "H -3.545 2.770 -1.380", "H -2.027 2.944 -2.301", "H -3.520 2.430 -3.133", "H -1.997 -0.305 -4.099", "H -0.527 0.272 -3.267", "H -1.241 -1.300 -2.822", "H -1.389 -0.454 -0.024", "H -2.115 0.973 0.467", "H -0.579 0.302 2.708", "H 0.805 -0.293 5.193", "H 1.724 -2.100 3.852", "H -0.570 -2.164 4.571", "H 1.468 0.246 -1.092", "H 1.291 1.916 -1.450", "H 3.114 -1.163 -0.173", "H 1.588 1.396 0.137", "H 0.080 1.096 -0.592", "H 1.660 0.617 2.164", "H 3.010 0.387 1.428", "H 0.057 -0.945 1.805", "H 4.615 -0.861 0.156", "H 0.065 -3.028 0.360", "H 0.728 -1.843 -0.418"]}, "run_times": ["search by a learned potential (OrbMol-v2) plus a model of solvation (35 atoms): 873 s on 32 vCPUs (Intel Xeon).", "convergence of saddles, with the descents to their ends, by B3LYP-D4 in C-PCM water, in PySCF, 3 runs (35 atoms): 782 to 851 s each on 16 vCPUs (AMD EPYC).", "relaxation of the lowest candidates by B3LYP-D4 in C-PCM water, in PySCF, 4 runs (35 atoms): 571 to 795 s each on 16 vCPUs (AMD EPYC, Intel Xeon).", "vibrations by B3LYP-D4 in C-PCM water, in PySCF, 7 runs (35 atoms): 627 to 1,996 s each on 32 vCPUs (AMD EPYC).", "search by a learned potential (OrbMol-v2) plus a model of solvation, 3 runs (13 to 18 atoms): 31 to 483 s each on 16 vCPUs (AMD EPYC).", "relaxation of the lowest candidates by B3LYP-D4 in C-PCM water, in PySCF, 5 runs (2 to 18 atoms): 12 to 250 s each on 4 vCPUs (AMD EPYC, Intel Xeon).", "vibrations by B3LYP-D4 in C-PCM water, in PySCF, 2 runs (17 to 18 atoms): 161 to 185 s each on 16 vCPUs (AMD EPYC, Intel Xeon).", "search by a learned potential (OrbMol-v2) plus a model of solvation, 2 runs (2 to 7 atoms): 11 to 22 s each on 4 vCPUs (AMD EPYC).", "vibrations by B3LYP-D4 in C-PCM water, in PySCF, 3 runs (2 to 13 atoms): 7 to 137 s each on 4 vCPUs (AMD EPYC).", "def2-TZVPD single points in PySCF, in four functionals in SMD water, and in ωB97M-V also in C-PCM and a vacuum, 7 runs (35 atoms): 761 to 867 s each on 8 vCPUs (AMD EPYC, Intel Xeon).", "def2-TZVPD single points in PySCF, in four functionals in SMD water, and in ωB97M-V also in C-PCM and a vacuum, 5 runs (2 to 18 atoms): 11 to 236 s each on 4 vCPUs (AMD EPYC)."]}